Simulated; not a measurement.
{"formula": "KI", "space_group": "Fm-3m", "property": "the elastic constants, and the bulk, shear and Young's moduli", "method": {"name": "small strains, starting from the crystal as relaxed in MS2", "program": "VASP 6.6.1", "run_in": "MS2", "as_run": ["VASP strained the relaxed crystal, in MS2."], "in_general": "The cell is strained slightly along each independent direction, its atoms are relaxed, and the elastic constants are read from the stresses, in the ground state's own method and magnetic order. The moduli are Hill's means for a dense polycrystal at 0 K. They say how a perfect crystal gives at first, and nothing of when it yields or breaks. Our DFT code, VASP or ABINIT gives the forces and stresses, and our own scripts fit the constants to them. Outside our DFT code they also relax the atoms, and they correct VASP's stress for its cutoff."}, "notes": ["VASP strained the relaxed crystal, in MS2."], "caution": "Some of these results are doubtful; see the notes after them.", "values": {"bulk_modulus_in_GPa": 12, "shear_modulus_in_GPa": 6, "Young's_modulus_in_GPa": 17}, "structure": {"cell": {"a": 7.087}, "sites": [["K", "4a", 0, 0, 0], ["I", "4b", 0.5, 0.5, 0.5]], "relaxed_in": "MS2", "starting_structure": "a measured one from the Crystallography Open Database"}, "notes_on_the_results": {"notes": ["Elastic constants in GPa (atoms relaxed under strains of about 1%): C₁₁ = 29.5, C₁₂ = 3.6, C₄₄ = 3.9.", "A polycrystal, by Hill's mean: bulk modulus 12.3 GPa, shear modulus 6.5 GPa, Young's modulus 16.5 GPa, Poisson's ratio 0.28. The crystal is so anisotropic that the mean is only a rough guide, since Reuss's and Voigt's bounds put the shear modulus between 5.4 and 7.5 GPa."]}, "run_times": {"this_calculation": ["The learned potential PET-OMat, finite-difference Hessian to precondition DFT's relaxation, 2 runs (2 atoms): 1 s each on 4 vCPUs (AMD EPYC).", "VASP, MS2 relaxation in a fixed cell for the elastic constants, 2 runs (2 atoms, 6×6×6 k-mesh, 1 step): 33 to 37 s each on 4 vCPUs (Intel Xeon).", "Together these used 4.8 vCPU-minutes."]}}